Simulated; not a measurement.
{"material": "amorphous SiO₂/largely crystalline HfO₂ with an oxide layer of 50% Ra and 50% Zr", "family": "dipole layers between amorphous silica and largely crystalline hafnia", "design": {"dopant": "Zr", "codopant": "Ra", "share": 50}, "added_cations_1e14_per_cm2": {"Ra": 3.63, "Zr": 3.63}, "method": "Learned potentials made this structure. NEP89 quenched the two films, and PET-MAD relaxed them, and then, with every mass set to 25 u, melted the middle of the stack at 5000 K, held it at 3200 K for 4.5 ps, cooled it to 1400 K in 9 ps and then to 100 K, and relaxed it. r²SCAN at 500 eV (PAW, Γ point, dipole correction) then relaxed it for up to 12 steps, towards 0.12 eV/Å. Atoms tagged 0 stayed where the potentials put them, and those tagged 2 moved as one body. The undoped stacks' and crystalline oxides' values were calculated beforehand in the DFT code, with the same PAW files. A threshold shift is the vacuum step of a blank, which is the same stack with a layer of HfO₂, less this stack's.", "check_against_measurements": "This method missed its check: for six elements, differences between mean shifts were 0.32 V off, where 0.25 was allowed and predicting no change gives 0.44. That supports a large change's direction, and not its size. The other quantities are unchecked. No measured shift was compared for Ra. No measured shift was compared for Zr.", "limits": "There is no silicon channel, gate metal or fixed charge, and the layer was put at the interface by hand. The potentials have no explicit long-range electrostatics. PET-MAD's energies favour large dipoles more than r²SCAN's do, so it probably exaggerates differences between layers. The slab's free faces can set its gap. The melt's height is fixed by an assumed volume for each oxide, which the added thickness mostly repeats.", "note": "This is one small glass. Its step scatters from glass to glass by 0.6 to 1.2 V, depending on the layer, so only the mean of many is a prediction. A state's shares are as the DFT code divides it among the atoms, and another division would give other shares.", "zero_of_the_shifts": "The blank only adds HfO₂ to HfO₂, which should shift nothing, yet its vacuum step lies 0.26 ± 0.05 V from that of the stack with no layer, for an unknown cause. So the zero of these shifts is unsure by about that much, and those from the blank were mostly more negative than the measured ones.", "threshold_shift_of_all_cells_V": {"mean": -0.737, "standard_error": 0.071, "cells": 128, "mean_from_the_stack_with_no_layer": -0.472}, "r2SCAN": {"vacuum_step_hafnia_less_silica_eV": -0.21, "slab_gap_eV": 3.697, "highest_filled_state_shares": {"Si": 0.0, "O": 0.94, "Hf": 0.05, "Ra": 0.0, "Zr": 0.01}, "lowest_empty_state_shares": {"Si": 0.07, "O": 0.54, "Hf": 0.13, "Ra": 0.12, "Zr": 0.14}, "threshold_shift_V": -1.574, "largest_force_left_eV_per_angstrom": 0.104, "dopants": {"Ra": {"effective_coordination_number": 5.61, "oxygen_bond_angstrom": 2.821, "share_of_its_oxygens_on_Si": 0.28, "share_of_its_oxygens_on_Hf": 0.8}, "Zr": {"effective_coordination_number": 5.16, "oxygen_bond_angstrom": 2.085, "share_of_its_oxygens_on_Si": 0.3, "share_of_its_oxygens_on_Hf": 0.65}}, "Si_O_Si_bridges": 42, "oxygens_on_one_Si": 11, "O_O_bonds": 0}, "structure_from_the_learned_potentials": {"cell_angstrom": [10.5, 10.5, 30.0], "elements": "Si Si Si O O Si O Si O O O O O Si O Si O Si O O O Si O O Si O O O O O Si Si Si O Si Si O Si O O O O Si O Si O O O O O Si Si O O O Si Si O O O Si O O Si O O O O O O O O O O Hf O Hf Hf Hf O O Hf O O O O O O Hf Hf O Hf Hf O O Hf Hf O O Hf Hf Hf O O O Hf O Hf O Hf Hf O O O O O Hf O O Hf O O O O O O O O O O Hf O O O O O Hf O O Hf O O O Hf Ra O O Zr O O O O O Ra Zr Ra O O O Zr Zr Ra O O", "tags": "01111111100001010101110111110010001100111110011111000000000100001001011121112222112112211221212212122121211122121112112211112121121122212122222111111111111111111111", "positions_angstrom": [[6.223, 4.49, 6.637], [6.489, 4.537, 9.683], [9.287, 1.949, 10.686], [6.653, 0.514, 13.56], [0.748, 2.776, 13.936], [1.639, 5.415, 10.711], [0.976, 5.018, 9.313], [1.2, 4.238, 13.506], [0.886, 4.833, 12.014], [4.187, 0.811, 5.987], [7.568, 8.087, 6.088], [6.368, 3.982, 8.165], [7.666, 4.291, 5.889], [10.009, 6.652, 14.445], [9.73, 7.758, 7.57], [1.65, 8.697, 14.114], [4.166, 2.169, 8.181], [7.651, 0.583, 12.34], [9.373, 4.705, 7.824], [8.286, 2.046, 11.976], [7.536, 4.923, 13.849], [3.978, 9.655, 11.13], [4.89, 8.663, 6.442], [10.418, 0.846, 11.116], [10.31, 10.041, 12.109], [6.902, 7.668, 11.161], [9.007, 6.513, 15.702], [7.04, 10.481, 10.932], [3.679, 10.112, 8.28], [10.27, 10.38, 7.297], [7.498, 0.172, 9.367], [9.988, 9.17, 8.311], [6.169, 7.696, 6.897], [6.127, 0.39, 8.462], [5.864, 7.551, 9.979], [4.603, 5.015, 11.176], [9.416, 6.224, 5.54], [9.2, 7.764, 6.035], [9.899, 3.34, 10.246], [4.926, 5.802, 12.516], [4.455, 9.571, 12.652], [10.437, 8.706, 11.213], [1.328, 8.511, 10.402], [8.571, 9.499, 8.988], [10.389, 3.931, 8.836], [4.556, 8.419, 10.27], [8.391, 1.533, 9.384], [7.742, 5.089, 10.482], [1.838, 7.009, 10.595], [9.57, 6.76, 12.91], [9.216, 4.729, 6.194], [3.746, 9.859, 6.66], [6.428, 7.874, 8.521], [5.076, 3.48, 6.032], [2.205, 9.547, 6.12], [0.645, 10.102, 5.964], [0.906, 2.618, 6.295], [0.977, 9.071, 8.931], [0.717, 1.18, 5.492], [5.511, 3.721, 10.732], [3.995, 2.358, 6.561], [5.842, 6.102, 6.599], [2.51, 2.918, 6.169], [4.596, 0.791, 8.943], [4.361, 0.645, 10.535], [0.59, 2.769, 7.915], [10.373, 3.712, 5.618], [2.386, 9.546, 11.032], [10.183, 8.895, 5.269], [0.95, 9.92, 13.247], [8.867, 10.095, 12.805], [5.342, 5.923, 9.864], [9.674, 4.769, 22.909], [10.052, 0.756, 18.782], [6.888, 5.947, 15.361], [0.727, 3.249, 20.852], [0.925, 0.634, 23.202], [6.174, 8.542, 24.299], [2.67, 3.295, 24.301], [6.174, 10.016, 22.91], [4.379, 6.484, 20.94], [9.784, 1.885, 20.43], [6.173, 2.043, 22.716], [0.661, 8.566, 20.494], [5.122, 10.084, 15.45], [4.422, 1.999, 24.674], [0.924, 2.004, 24.674], [5.539, 9.275, 20.436], [7.853, 5.047, 19.045], [9.673, 3.297, 24.301], [2.675, 10.019, 22.915], [9.594, 7.389, 20.62], [6.17, 3.294, 24.301], [2.789, 6.862, 16.157], [0.924, 7.252, 24.675], [9.677, 8.546, 24.303], [3.924, 8.691, 16.39], [2.674, 2.046, 22.716], [7.44, 4.816, 17.036], [4.423, 0.632, 23.201], [4.421, 5.88, 23.194], [6.237, 1.925, 20.473], [6.177, 7.292, 22.712], [5.134, 7.496, 15.094], [7.919, 1.999, 24.672], [4.37, 10.195, 19.11], [6.487, 3.729, 19.771], [2.518, 2.208, 20.596], [7.924, 7.249, 24.668], [0.923, 5.885, 23.198], [6.247, 7.504, 20.594], [0.92, 4.446, 24.728], [9.368, 3.54, 19.204], [0.966, 0.762, 21.014], [4.384, 1.252, 20.997], [4.422, 4.44, 24.722], [0.785, 4.719, 19.446], [0.901, 6.026, 21.085], [9.68, 2.048, 22.718], [2.674, 8.544, 24.301], [5.244, 8.826, 17.845], [2.701, 3.912, 19.564], [2.747, 9.526, 17.73], [7.978, 1.09, 20.994], [7.922, 4.441, 24.724], [7.937, 6.017, 21.054], [9.676, 10.018, 22.914], [8.094, 8.521, 20.131], [0.179, 8.599, 17.81], [6.173, 4.766, 22.909], [2.538, 7.382, 20.635], [2.527, 9.589, 15.102], [4.425, 7.247, 24.668], [2.672, 7.296, 22.714], [9.684, 7.298, 22.715], [5.931, 1.026, 18.747], [7.922, 5.881, 23.197], [9.683, 6.187, 18.975], [2.67, 4.768, 22.913], [7.923, 0.63, 23.201], [4.426, 9.689, 24.726], [7.922, 9.69, 24.727], [0.926, 9.694, 24.731], [5.899, 9.135, 13.936], [9.557, 3.308, 16.083], [0.756, 4.816, 17.373], [2.072, 6.551, 18.821], [7.766, 6.24, 12.327], [2.662, 1.114, 18.971], [2.5, 7.515, 13.428], [7.209, 7.57, 13.875], [3.103, 4.736, 10.786], [6.437, 6.487, 18.875], [4.462, 4.876, 18.049], [0.931, 6.882, 17.162], [7.917, 9.593, 17.807], [2.8, 4.345, 13.801], [0.429, 7.929, 14.946], [2.962, 9.221, 20.213], [1.197, 9.974, 19.073], [3.735, 6.07, 14.328], [3.268, 1.467, 14.308], [0.471, 5.316, 14.544], [5.081, 4.979, 15.403]]}, "structure_after_r2SCAN": {"cell_angstrom": [10.5, 10.5, 30.0], "elements": "Si Si Si O O Si O Si O O O O O Si O Si O Si O O O Si O O Si O O O O O Si Si Si O Si Si O Si O O O O Si O Si O O O O O Si Si O O O Si Si O O O Si O O Si O O O O O O O O O O Hf O Hf Hf Hf O O Hf O O O O O O Hf Hf O Hf Hf O O Hf Hf O O Hf Hf Hf O O O Hf O Hf O Hf Hf O O O O O Hf O O Hf O O O O O O O O O O Hf O O O O O Hf O O Hf O O O Hf Ra O O Zr O O O O O Ra Zr Ra O O O Zr Zr Ra O O", "tags": "01111111100001010101110111110010001100111110011111000000000100001001011121112222112112211221212212122121211122121112112211112121121122212122222111111111111111111111", "positions_angstrom": [[6.223, 4.49, 6.637], [6.425, 4.534, 9.708], [9.233, 1.963, 10.686], [6.546, 0.514, 13.508], [0.603, 2.864, 13.93], [1.578, 5.444, 10.756], [0.959, 5.022, 9.334], [1.058, 4.337, 13.567], [0.78, 4.922, 12.051], [4.187, 0.811, 5.987], [7.568, 8.087, 6.088], [6.368, 3.982, 8.165], [7.666, 4.291, 5.889], [9.858, 6.723, 14.533], [9.73, 7.758, 7.57], [1.511, 8.777, 14.216], [4.166, 2.169, 8.181], [7.581, 0.575, 12.324], [9.373, 4.705, 7.824], [8.196, 2.042, 11.939], [7.37, 4.959, 14.027], [3.951, 9.655, 11.128], [4.89, 8.663, 6.442], [10.362, 0.864, 11.124], [10.244, 10.059, 12.116], [6.88, 7.651, 11.157], [8.84, 6.577, 15.768], [7.018, 10.455, 10.909], [3.679, 10.112, 8.28], [10.27, 10.38, 7.297], [7.494, 0.168, 9.364], [9.988, 9.17, 8.311], [6.169, 7.696, 6.897], [6.127, 0.39, 8.462], [5.846, 7.545, 9.983], [4.542, 5.043, 11.223], [9.416, 6.224, 5.54], [9.2, 7.764, 6.035], [9.873, 3.336, 10.23], [4.89, 5.81, 12.566], [4.351, 9.591, 12.666], [10.399, 8.729, 11.214], [1.298, 8.531, 10.422], [8.571, 9.499, 8.988], [10.389, 3.931, 8.836], [4.541, 8.431, 10.262], [8.371, 1.534, 9.363], [7.658, 5.056, 10.54], [1.807, 7.031, 10.607], [9.379, 6.81, 13.002], [9.216, 4.729, 6.194], [3.746, 9.859, 6.66], [6.428, 7.874, 8.521], [5.076, 3.48, 6.032], [2.205, 9.547, 6.12], [0.645, 10.102, 5.964], [0.906, 2.618, 6.295], [0.977, 9.071, 8.931], [0.717, 1.18, 5.492], [5.409, 3.728, 10.728], [3.995, 2.358, 6.561], [5.842, 6.102, 6.599], [2.51, 2.918, 6.169], [4.596, 0.791, 8.943], [4.354, 0.644, 10.53], [0.59, 2.769, 7.915], [10.373, 3.712, 5.618], [2.358, 9.579, 11.013], [10.183, 8.895, 5.269], [0.886, 9.968, 13.248], [8.806, 10.116, 12.817], [5.279, 5.932, 9.867], [9.344, 4.917, 23.173], [9.771, 0.878, 19.056], [6.726, 6.039, 15.515], [0.417, 3.398, 21.089], [0.595, 0.782, 23.466], [5.844, 8.691, 24.563], [2.34, 3.444, 24.565], [5.844, 10.164, 23.174], [4.067, 6.614, 21.203], [9.476, 2.04, 20.668], [5.843, 2.192, 22.98], [0.353, 8.684, 20.727], [4.868, 10.23, 15.447], [4.092, 2.147, 24.938], [0.593, 2.152, 24.938], [5.242, 9.368, 20.574], [7.575, 5.187, 19.261], [9.343, 3.446, 24.566], [2.345, 10.167, 23.18], [9.29, 7.5, 20.904], [5.84, 3.443, 24.565], [2.648, 6.971, 16.311], [0.594, 7.4, 24.939], [9.346, 8.695, 24.567], [3.71, 8.865, 16.504], [2.344, 2.195, 22.98], [7.243, 5.015, 17.238], [4.093, 0.78, 23.465], [4.091, 6.029, 23.459], [5.897, 2.115, 20.729], [5.846, 7.441, 22.976], [4.975, 7.63, 15.259], [7.589, 2.148, 24.937], [4.054, 10.316, 19.3], [6.173, 3.894, 19.985], [2.193, 2.312, 20.831], [7.594, 7.398, 24.932], [0.593, 6.034, 23.463], [5.961, 7.616, 20.859], [0.589, 4.594, 24.992], [9.096, 3.673, 19.387], [0.643, 0.908, 21.281], [4.052, 1.395, 21.262], [4.092, 4.589, 24.986], [0.499, 4.861, 19.671], [0.61, 6.149, 21.341], [9.349, 2.197, 22.982], [2.344, 8.693, 24.565], [5.003, 9.124, 17.942], [2.382, 3.978, 19.735], [2.447, 9.526, 17.91], [7.645, 1.28, 21.218], [7.592, 4.59, 24.988], [7.621, 6.122, 21.32], [9.346, 10.167, 23.179], [7.791, 8.661, 20.565], [-0.132, 8.707, 18.029], [5.842, 4.914, 23.173], [2.237, 7.523, 20.903], [2.299, 9.723, 15.229], [4.095, 7.396, 24.932], [2.342, 7.444, 22.978], [9.354, 7.446, 22.979], [5.575, 1.211, 19.022], [7.592, 6.029, 23.461], [9.371, 6.308, 19.273], [2.34, 4.917, 23.177], [7.593, 0.779, 23.466], [4.096, 9.837, 24.99], [7.592, 9.839, 24.991], [0.596, 9.843, 24.995], [5.72, 9.217, 14.036], [9.396, 3.547, 16.268], [0.505, 5.072, 17.578], [1.83, 6.692, 19.082], [7.579, 6.234, 12.46], [2.327, 1.185, 19.198], [2.407, 7.616, 13.554], [6.992, 7.597, 13.919], [3.037, 4.749, 10.851], [6.192, 6.684, 19.112], [4.151, 5.132, 18.282], [0.798, 7.084, 17.379], [7.572, 9.853, 18.3], [2.657, 4.464, 13.873], [0.276, 8.009, 15.011], [2.659, 9.348, 20.438], [0.893, 10.07, 19.293], [3.591, 6.148, 14.515], [3.032, 1.494, 14.033], [0.317, 5.389, 14.608], [4.92, 5.097, 15.564]]}, "run_times": ["melt and quench of 2 cells with the learned potential PET-MAD, 64 runs (164 atoms): 1,951 to 5,797 s each on 4 vCPUs (AMD EPYC, Intel Xeon).", "r²SCAN relaxation, 128 runs (164 atoms): 260 to 1,866 s each on 16 vCPUs (AMD EPYC, Intel Xeon).", "HSE06 single point, 4 runs (164 atoms): 632 to 1,075 s each on 16 vCPUs (AMD EPYC, Intel Xeon)."]}